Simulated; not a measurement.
{"formula": "Sr2CaPd3As4", "space_group": "P-4m2", "property": "orbital make-up of the electronic states", "method": {"name": "r²SCAN, with Löwdin's projections of the states", "program": "our DFT code", "known_error": "In our tests on 61 crystals, our DFT code and VASP agreed within 0.05 eV on a centre and 1 point on a share nine times in ten, but another choice of orbitals often changes a share by 10 to 60% of itself, and typically moves a centre by 0.1 eV, or by 0.3 for an early metal's d and 0.7 for a metal's p."}, "notes": ["Our DFT code projects the states on free atoms' orbitals, made orthogonal by Löwdin's method, and our own script averages over energy, so counts and shares are approximate.", "A shell's centre is the mean energy of the middle 80% of its filled states, over all its element's atoms, and its marks are the means around their 10% and 90% points. Its count includes its share of the bonds, so a formally empty shell has one too.", "Energies are from the Fermi level, and states are counted down to −12 eV, or −17 for As 4s and As 4p. A shell may have gaps between its marks, so its centre is a mean and needn't be a level. Weight in a distant band can pull a mark far out, and the centre too.", "Densities of states are of both spins, and are converged to about 5%, except beside narrow peaks and in dips. Those at the Fermi level are averaged over about 0.1 eV, so beside a steep edge they take in its tail.", "The rest of the states lies in shells that aren't named, such as most elements' outer s, or in no orbital, as between the atoms. Most metals' empty p shells aren't projected on, so their neighbours' counts and shares take in part of that weight.", "The empty d shells of Sr and Ca are projected on for the shares, and not for the counts.", "The d shells of Sr and Ca are wide enough to take in part of the neighbours' states, so their weight at the Fermi level can be too high."], "structure": {"cell": {"a": 4.463, "c": 10.964}, "sites": [["Sr", "2g", 0, 0.5, 0.2705], ["Ca", "1a", 0, 0, 0], ["Pd", "1b", 0.5, 0.5, 0], ["Pd", "2g", 0, 0.5, 0.6083], ["As", "1c", 0.5, 0.5, 0.5], ["As", "1d", 0, 0, 0.5], ["As", "2g", 0, 0.5, 0.8408]], "relaxed_in": "r²SCAN", "starting_structure": "a calculated one from the Alexandria database"}, "values": {"filled_shells": {"Pd 4d": {"electrons_per_atom": 9.3, "centre_eV": -3.18, "lower_mark_eV": -5.1, "upper_mark_eV": -1.4}, "As 4s": {"electrons_per_atom": 1.7, "centre_eV": -10.89, "lower_mark_eV": -12.4, "upper_mark_eV": -5.8}, "As 4p": {"electrons_per_atom": 4.0, "centre_eV": -2.89, "lower_mark_eV": -5.6, "upper_mark_eV": -0.7}}, "states_at_the_fermi_level_per_eV_per_atom": 0.39, "mean_states_per_eV_per_atom_in_ranges_from_the_fermi_level": {"−1.5 to 0 eV": 0.62, "−0.3 to 0 eV": 0.34, "0 to 0.3 eV": 0.43, "0 to 1.5 eV": 0.25}, "shares_at_the_fermi_level_percent": {"As 4p": 48, "Pd 4d": 29, "Sr 4d": 9, "Ca 3d": 7, "As 4s": 3, "the rest": 5}, "states_at_the_fermi_level_per_eV_per_atom_of_its_element": {"Sr 4d": 0.17, "Ca 3d": 0.26, "Pd 4d": 0.38, "As 4s": 0.024, "As 4p": 0.46}}, "ground_state": {"method": "r²SCAN", "program": "our DFT code", "energy_above_hull_meV_per_atom": 100, "magnetic_order": "none"}, "notes_on_the_results": {"notes": ["Within 1.5 eV of the Fermi level the density of states, per eV and atom and averaged over about 0.1 eV, is highest (0.98) at −1.45 eV. Within 1.5 eV of the Fermi level it is lowest (0.13) at the upper end of that range."]}, "run_times": {"this_property": ["Our DFT code, r²SCAN single point with density of states, 2 runs (10 atoms, 256 k-points, 1,350-point k-mesh for the density of states): 34 to 49 s each on 16 vCPUs (AMD EPYC).", "Of these, the runs added for the analysis of the shells (methods run: r²SCAN) used 9.1 vCPU-minutes.", "Of these, the runs added for the analysis of the Fermi level (methods run: r²SCAN) used 13 vCPU-minutes.", "A calculation may also rest on runs that weren't added for it."]}}